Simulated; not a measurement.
{"formula": "La7Pt2In2", "space_group": "Imm2", "property": "orbital make-up of the electronic states", "method": {"name": "r²SCAN, with Löwdin's projections of the states", "program": "our DFT code", "known_error": "In our tests on 61 crystals, our DFT code and VASP agreed within 0.05 eV on a centre and 1 point on a share nine times in ten, but another choice of orbitals often changes a share by 10 to 60% of itself, and typically moves a centre by 0.1 eV, or by 0.3 for an early metal's d and 0.7 for a metal's p."}, "notes": ["Our DFT code projects the states on free atoms' orbitals, made orthogonal by Löwdin's method, and our own script averages over energy, so counts and shares are approximate.", "A shell's centre is the mean energy of the middle 80% of its filled states, over all its element's atoms, and its marks are the means around their 10% and 90% points. Its count includes its share of the bonds, so a formally empty shell has one too.", "Energies are from the Fermi level, and states are counted down to −12 eV, or −17 for La 5d, In 5s and In 5p. A shell may have gaps between its marks, so its centre is a mean and needn't be a level. Weight in a distant band can pull a mark far out, and the centre too.", "Densities of states are of both spins, and are converged to about 5%, except beside narrow peaks and in dips. Those at the Fermi level are averaged over about 0.1 eV, so beside a steep edge they take in its tail.", "The rest of the states lies in shells that aren't named, such as most elements' outer s, or in no orbital, as between the atoms. Most metals' empty p shells aren't projected on, so their neighbours' counts and shares take in part of that weight.", "The d shell of La is wide enough to take in part of the neighbours' states, so its weight in the filled states and at the Fermi level can be too high.", "The f shell of La is empty in the free atom, so its count is mixed in from other states, and its weight in the filled states and at the Fermi level depends much on the projection.", "These states are calculated without spin–orbit coupling, which would split In 5p and Pt 5d."], "caution": "The crystal's structure or ground state is in some doubt; see the notes after the results.", "structure": {"cell": {"a": 3.934, "b": 16.63, "c": 10.888}, "sites": [["La", "2a", 0, 0, 0], ["La", "4d", 0, 0.1226, 0.4276], ["La", "4d", 0, 0.3132, 0.6253], ["La", "4d", 0, 0.3537, 0.2828], ["Pt", "4d", 0, 0.2389, 0.9337], ["In", "2a", 0, 0, 0.6762], ["In", "2b", 0, 0.5, 0.7493]], "relaxed_in": "r²SCAN", "starting_structure": "a calculated one from the Alexandria database"}, "values": {"filled_shells": {"La 5d": {"electrons_per_atom": 2.1, "centre_eV": -1.54, "lower_mark_eV": -4.2, "upper_mark_eV": -0.2}, "La 4f": {"electrons_per_atom": 0.1, "centre_eV": -1.57, "lower_mark_eV": -3.8, "upper_mark_eV": -0.1}, "Pt 5d": {"electrons_per_atom": 8.8, "centre_eV": -3.59, "lower_mark_eV": -3.9, "upper_mark_eV": -3.2}, "In 5s": {"electrons_per_atom": 1.3, "centre_eV": -5.2, "lower_mark_eV": -5.9, "upper_mark_eV": -3.4}, "In 5p": {"electrons_per_atom": 2.1, "centre_eV": -1.14, "lower_mark_eV": -2.4, "upper_mark_eV": -0.3}}, "states_at_the_fermi_level_per_eV_per_atom": 1.02, "mean_states_per_eV_per_atom_in_ranges_from_the_fermi_level": {"−1.5 to 0 eV": 0.92, "−0.3 to 0 eV": 0.98, "0 to 0.3 eV": 1.03, "0 to 1.5 eV": 1.24}, "shares_at_the_fermi_level_percent": {"La 5d": 65, "In 5p": 12, "La 4f": 7, "Pt 5d": 2, "In 5s": 1, "the rest": 13}, "states_at_the_fermi_level_per_eV_per_atom_of_its_element": {"La 5d": 1.04, "La 4f": 0.11, "Pt 5d": 0.13, "In 5s": 0.045, "In 5p": 0.67}}, "ground_state": {"method": "r²SCAN", "program": "our DFT code", "energy_above_hull_meV_per_atom": 80, "magnetic_order": "antiferromagnetic"}, "notes_on_the_results": {"notes": ["Within 1.5 eV of the Fermi level the density of states, per eV and atom and averaged over about 0.1 eV, is highest (1.75) at the upper end of that range. Within 1.5 eV of the Fermi level it is lowest (0.65) at −1.15 eV.", "The remaining notes are on the crystal's structure and ground state.", "DFT often gives a metal weak moments that the real one lacks, so this one's may not be real."]}, "run_times": {"this_property": ["Our DFT code, r²SCAN single point with density of states, 2 runs (11 atoms, 10×10×10 k-mesh, 18×18×18 k-mesh for the density of states, spin-polarised): 28 to 42 min each on 16 vCPUs (AMD EPYC)."]}}